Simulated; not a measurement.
{"formula": "Rb3NaPbO4", "space_group": "P2_1/c", "property": "band gap under pressure", "method": {"name": "r²SCAN, from cells of slightly less and more volume with the shape and atoms relaxed, at 0 K", "program": "dft", "known_error": "In our tests of r²SCAN on nine mostly stiff crystals without moments, the gap's dE/d ln V was on average 1.0 eV from the measured one and its dE/dP 7 meV per GPa, though a soft crystal's error per GPa can be many times that."}, "notes": ["The slopes leave out spin–orbit coupling, which can change them.", "The remaining notes are on the crystal's structure and ground state.", "The gap in r²SCAN is typically 20 to 30% too narrow, by our tests."], "values": {"gap_slope_with_pressure_meV_per_GPa": 50.4, "gap_slope_with_log_volume_eV": -1.69, "least_direct_gap_slope_with_log_volume_eV": -1.65, "hydrostatic_bulk_modulus_GPa": 33.6}, "structure": {"cell": {"a": 11.003, "b": 6.65, "c": 11.125, "beta": 111.82}, "sites": [["Rb", "4e", 0.0305, 0.1798, 0.1696], ["Rb", "4e", 0.3172, 0.6201, 0.892], ["Rb", "4e", 0.4578, 0.1097, 0.8137], ["Na", "4e", 0.1244, 0.6194, 0.1094], ["Pb", "4e", 0.2406, 0.1445, 0.9903], ["O", "4e", 0.1043, 0.1222, 0.4529], ["O", "4e", 0.2052, 0.0078, 0.8119], ["O", "4e", 0.2254, 0.5754, 0.6169], ["O", "4e", 0.4293, 0.2385, 0.5562]], "relaxed_in": "r²SCAN", "starting_structure": "a calculated one from the Materials Project"}, "ground_state": {"method": "r²SCAN", "program": "dft", "energy_above_hull_meV_per_atom": 0, "band_gap_eV": 2.17, "band_gap_with_spin_orbit_eV": 2.18, "magnetic_order": "none"}, "notes_on_the_results": {"notes": ["With 2% less and more volume (steps of 0.02 in ln V), and the shape and atoms relaxed, the pressure changes by +0.70 and −0.64 GPa, which is a bulk modulus of 33.6 GPa. Each 1% of volume changes a by 0.34%, b by 0.42% and c by 0.25%, and the angles too.", "The r²SCAN gap changes by +34 meV when squeezed and by −33 meV when stretched, so dE/d ln V is −1.69 eV and dE/dP is 50.4 meV per GPa.", "The least direct gap changes by +33 meV when squeezed and by −32 meV when stretched, so its dE/d ln V is −1.65 eV and its dE/dP is 49.0 meV per GPa."]}, "run_times": {"this_property": ["r²SCAN relaxation in a fixed cell, 9 runs (36 atoms, 54 k-points): from 16 s (1 step) to 76 s (5 steps) on 16 vCPUs, summing to 7.4 min.", "r²SCAN single point with band energies, 3 runs (36 atoms, bands at 26 k-points): from 29 s (18 k-points) to 38 s (12 k-points) on 16 vCPUs (Intel Xeon), summing to 97 s.", "Together these used 2.4 vCPU-hours."]}}